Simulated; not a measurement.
{"step": "Si3H8* → SiH3SiH2SiH2* + H*", "covered_by": "PF3*, 7 in the cell, or 4.4 a nm²", "face": "IrSi(011)", "about": "Part of a network of reactions for the thermal atomic layer deposition of IrSi on itself. The slab was cut from the crystal at rev-vdW-DF2's lattice (a = 5.556, b = 3.295, c = 6.265 Å), and is 7.4 Å thick, with its lowest 50% of atoms held and Si outermost. In rev-vdW-DF2 it had the lowest surface energy, by only 1 to 3%, of 38 endings of 9 low-index faces that aren't polar, each in its smallest cell, at chemical potentials midway between those of the film's equilibria with its two neighbouring solids. In rev-vdW-DF2's tests of this slab with Cl, CO and an adatom, a finer k-mesh than the energies' moved an energy of adsorption by up to 0.03 eV (1.6%), and more held layers by 0.07 eV (4.1%), where the percentages are of those energies' mean size.", "method": "Plane-wave PAW DFT in our DFT code. rev-vdW-DF2 made the structures and vibrations, from starts that learned potentials proposed, and r²SCAN+rVV10, optB88-vdW and RPBE are single points on those structures. optB88-vdW is close kin to rev-vdW-DF2, so their agreement shows little. RPBE has no dispersion, so it binds large fragments too weakly, to the slab and to each other. A star marks what is adsorbed. Energies are electronic, with no zero-point energy unless they say so. PET-MAD ran with D3 dispersion. The slab is Ir48Si48, with its lowest 48 atoms held, in a cell of 1.57 nm² by 27.5 Å, with a dipole correction. Its k-mesh is 2×2 shifted for structures and 2×2 shifted for energies, which are extrapolated from a Gaussian smearing of 0.2 eV. Each energy had a search for lower electronic states. rev-vdW-DF2's also tested for a magnet, and the other methods have spin only where it found one. In a bond or a structure the slab's atoms are marked (s) and the layer's (l), and z is from the slab's highest atom under the layer alone. Atoms count as bonded within 1.22 times the sum of their covalent radii plus 0.1 Å, and hollows of different stacking aren't told apart. Wavenumbers are with the slab held still, so by the reduced mass the stretch of a bond to one of its atoms is too low, by up to about half where that atom is much the lighter. The layer is held still too, so the stretch of a heavy atom's bond to one of its light atoms can be several times too low. The layer's copies are spectators, and whatever the equation names is added to them. Every structure has that same count, which stay whole on the slab but are arranged anew, and its energy is taken against the layer alone, as its own search arranged it, which needn't be the lowest way. What is added can squeeze the spectators into the rest of a small cell, which can cost more than on a wide face at this coverage. Only a metal atom that is added, bare or in a complex, may bond to spectators, and not if one of its ligands is their like. Any other bond to one counts as another species, and so as another step. Whether such a layer would form, or last at a process's temperature, isn't tested here. Each reactant and product is at its lowest found, in a cell of its own with the whole layer. But Si3H8* was sought by landing the free molecule, so a lower form may lie behind a barrier. A path may pass through such a form, and the values still count from the given one.", "the_layer_alone_in_rev-vdW-DF2": {"copies_by_their_bonds": {"P to 1 Ir": 7}}, "search": "The learned potential PET-MAD began 18 scans and 40 guesses with the bonds half made, tried tops in 96 further arrangements of the spectators, and refined the lowest. DFT tried 2 of its lowest paths, and a lower one may exist. Moves between sites, of the spectators too, are taken to be faster than the step.", "known_errors": ["Against 15 barriers of small molecules on Ru, Rh, Ir and NiAl, derived from measurements (three are those of functionals that match molecular beams, one of them RPBE), the mean absolute error was 0.41 eV (46% of the mean size) in rev-vdW-DF2, 0.50 (55%) in r²SCAN+rVV10, 0.35 (39%) in optB88-vdW and 0.16 (18%) in RPBE. On average rev-vdW-DF2 put the 7 from the gas 0.56 eV (77%) too low, the 5 splittings on the surface 0.29 eV (31%) too low and the 3 recombinations 0.28 eV (22%) too high. In rev-vdW-DF2, 29 differences between them of over 0.2 eV (0.87 on average) were 58% off, and 86% had the right sign. So rev-vdW-DF2 missed our pass mark (0.2 eV and 25%, with differences under 50% off and 85% right in sign). RPBE met it. Trends between faces are barely tested. No measured case had a halogen, a precursor or a large ligand, or was on Mo or a silicide.", "That check is of clean faces. Among spectators only two values were checked, water's binding among O on Ru and CO's barrier to burning among O on Rh (with 0.44 of a layer, against the measured 0.5), and the mean absolute error was 0.18 eV (20% of the mean size) in rev-vdW-DF2, 0.33 (37%) in r²SCAN+rVV10, 0.18 (21%) in optB88-vdW and 0.27 (30%) in RPBE. These are too few for a pass.", "A lower arrangement may exist. A fragment that is no step's reactant has seldom had such a start.", "Of 161 random states and tops on covered faces, a search twice as long from another seed found one lower by over 0.1 eV for 29 (18%), by 1.12 eV at most, and only a higher one for 25. It found one for 1 of the 2 that had none.", "In 14 random cases with no spin in the narrower cells, VASP's r²SCAN+rVV10 gave the saddles' heights over their two ends within 0.008 eV of this program's on average (1.0% of their mean size), and 0.04 eV at worst."], "outcome": "The top is a saddle that was converged on DFT's forces, with a negative curvature along its mode. DFT relaxations from its two sides gave the structures before and after it. Those could stop at 0.05 eV/Å, so either may be a shelf and no true minimum.", "top_above_the_reactants_eV": {"covered": {"rev-vdW-DF2": 0.97, "r²SCAN+rVV10": 0.76, "optB88-vdW": 1.1, "RPBE": 1.97, "range": "1.21 eV, 101% of their mean size (0.34 eV without RPBE)"}, "clean": {"rev-vdW-DF2": -0.01, "r²SCAN+rVV10": -0.04, "optB88-vdW": 0.03, "RPBE": -0.02}}, "top_above_the_free_molecule_eV": {"covered": {"rev-vdW-DF2": 0.58, "r²SCAN+rVV10": 0.34, "optB88-vdW": 0.53, "RPBE": 2.17, "range": "1.83 eV, 202% of their mean size (0.24 eV without RPBE)", "signs": "agree"}, "clean": {"rev-vdW-DF2": -0.6, "r²SCAN+rVV10": -0.74, "optB88-vdW": -0.6, "RPBE": 0.4}}, "top_above_the_products_eV": {"covered": {"rev-vdW-DF2": 1.72, "r²SCAN+rVV10": 1.95, "optB88-vdW": 1.52, "RPBE": 1.3, "range": "0.65 eV, 40% of their mean size (0.43 eV without RPBE)"}, "clean": {"rev-vdW-DF2": 2.12, "r²SCAN+rVV10": 2.49, "optB88-vdW": 1.88, "RPBE": 1.79}}, "reaction_energy_eV": {"covered": {"rev-vdW-DF2": -0.74, "r²SCAN+rVV10": -1.19, "optB88-vdW": -0.42, "RPBE": 0.67, "range": "1.86 eV, 246% of their mean size (0.77 eV without RPBE)", "signs": "differ, but only by RPBE's"}, "clean": {"rev-vdW-DF2": -2.12, "r²SCAN+rVV10": -2.53, "optB88-vdW": -1.85, "RPBE": -1.82}}, "rise_of_the_top_from_the_clean_face_eV": {"rev-vdW-DF2": 1.18, "r²SCAN+rVV10": 1.07, "optB88-vdW": 1.12, "RPBE": 1.77, "range": "0.70 eV, 54% of their mean size (0.11 eV without RPBE)", "signs": "agree"}, "rates": {"about": "By transition-state theory, at kT/h over the highest in free energy of the top and the two sides, with no tunnelling, diffusion or count of equivalent paths. Where two fragments meet, a constant is per site, and is to be multiplied by both coverages. The adsorbate's atoms vibrate harmonically on a rigid slab, with imaginary modes and those under 50 cm⁻¹ raised to that, which understates the entropy of what is loosely bound. They leave out the layer's own vibrations and the entropy of its arrangements.", "°C": [200, 300, 400], "forward": {"rev-vdW-DF2_zero_point_change_to_the_top_eV": -0.02, "rev-vdW-DF2_prefactor_over_the_top_at_300_°C_per_s": "7.9e+10", "log10_rate_constant_per_s": {"rev-vdW-DF2": [0.8, 2.5, 3.7], "r²SCAN+rVV10": [3.1, 4.4, 5.3], "optB88-vdW": [-0.6, 1.4, 2.8], "RPBE": [-9.8, -6.3, -3.7], "range": [12.9, 10.7, 9.0], "range_without_RPBE": [3.7, 3.0, 2.5]}}, "backward": {"rev-vdW-DF2_zero_point_change_to_the_top_eV": -0.05, "rev-vdW-DF2_prefactor_over_the_top_at_300_°C_per_s": "7.3e+13", "log10_rate_constant_per_s": {"rev-vdW-DF2": [-3.9, -0.8, 1.5], "r²SCAN+rVV10": [-6.4, -2.8, -0.2], "optB88-vdW": [-1.9, 0.9, 2.9], "RPBE": [0.6, 2.9, 4.6], "range": [7.0, 5.7, 4.8], "range_without_RPBE": [4.5, 3.7, 3.1]}}, "from_the_gas": {"about": "Of an ideal gas that is trapped at every collision, and then either leaves or takes this step, on 15 sites a nm². It assumes a free way to where the path begins, which may be a ready hole in the layer, so the real chance may be orders of magnitude lower.", "collisions_per_site_and_s_at_10_Pa": [8400.0, 7600.0, 7000.0], "log10_chance_per_collision_if_the_way_in_is_free": {"rev-vdW-DF2": [-12.3, -11.1, -10.2], "r²SCAN+rVV10": [-9.7, -9.0, -8.4], "optB88-vdW": [-11.7, -10.6, -9.8], "RPBE": [-29.2, -25.1, -22.1], "range": [19.5, 16.1, 13.7], "range_without_RPBE": [2.6, 2.1, 1.8]}}}, "in_rev-vdW-DF2": {"apart": {"Si3H8*": "it lies clear of the slab", "H*": "H to 2 Ir", "SiH3SiH2SiH2*": "Si to 2 Ir and 1 Si; Si to 1 Ir and 1 Si; H to 1 Si"}, "along_the_path": {"before": {"eV_against_the_top_on_the_structures_mesh": -0.85, "parting_Si1–H4_Å": 1.49, "bonded": "it lies clear of the slab"}, "top": {"eV_against_the_top_on_the_structures_mesh": 0.0, "parting_Si1–H4_Å": 1.61, "bonded": "Si to 2 Si; H to 1 Si (×2)"}, "after": {"eV_against_the_top_on_the_structures_mesh": -1.03, "parting_Si1–H4_Å": 2.69, "bonded": "Si to 1 Ir and 1 Si; H to 1 Si (×2)"}}, "at_the_top": {"bonds_to_the_slab_Å": {"Si1–Si(s)": [2.88, 2.91], "H3–Si(s)": [1.71], "H4–Si(s)": [1.79]}, "own_bonds_Å": {"Si1–H2": 1.51, "Si1–H3": 1.61, "Si1–H4": 1.61, "Si1–Si5": 2.34, "Si5–H6": 1.48, "Si5–H7": 1.5, "Si5–Si8": 2.36, "Si8–H9": 1.49, "Si8–H10": 1.49, "Si8–H11": 1.49}, "bader_charge_e": -0.05, "bader_charges_e": {"Si1": 1.47, "Si5": 1.46, "Si8": 2.06}, "work_function_eV": {"the_layer_alone": 5.32, "with_it": 4.96}, "wavenumbers_cm-1": "226i 38 76 92 107 114 136 185 372 384 438 460 482 510 539 620 637 661 785 849 914 923 927 1131 1229 1402 1482 2072 2142 2160 2175 2178 2202", "to_the_nearest_spectators_Å": ["H3–F(l) 2.39", "H6–F(l) 2.68", "Si5–F(l) 2.82"], "structure_Å": "Si1 0.00 0.00 2.23; H2 -0.73 0.70 3.35; H3 -1.42 -0.58 1.72; H4 0.70 1.36 1.76; Si5 1.13 -1.65 3.43; H6 1.90 -2.56 2.54; H7 -0.08 -2.35 3.97; Si8 2.34 -0.76 5.25; H9 3.70 -1.37 5.27; H10 2.46 0.72 5.13; H11 1.61 -1.10 6.51; Si(s) -1.73 -0.74 0.05; Si(s) 0.71 1.73 0.01; F(l) -3.05 -1.82 2.96; F(l) 4.02 -4.17 2.77; F(l) 3.50 -0.55 2.39"}}, "notes": ["Si3H8* is bound differently on the clean face (H to 1 Ir), so the two faces' values are of unlike states.", "The clean face's top is no saddle.", "Where a top lies below the reactants or the products, the barrier is only the rise to the higher of those.", "In RPBE the reactant lies above the free molecule at this structure, so barriers and rates from that state mean little there."], "doubts": ["Some of these results are doubtful; see the notes after them."], "notes_on_the_results": {"doubts": ["In rev-vdW-DF2 3 of 5 starts of Si3H8* on the clean face didn't stay as they were. The lowest of those became SiH3SiH2SiH2* + H*, 0.68 eV below the given state, which may be short-lived.", "On PET-MAD 49 of 112 starts of Si3H8* on the clean face broke up, so it may split as it lands. Its state is only the lowest that stayed whole.", "In rev-vdW-DF2 1 of 4 starts of SiH3SiH2SiH2* on the clean face didn't stay as they were. The lowest of those became SiH2SiH2* + SiH3*, 0.82 eV below the given state, which may be short-lived."]}, "run_times": ["a search for a fragment's layers with the learned potential PET-MAD (144 atoms): 4,819 s on 16 vCPUs (AMD EPYC).", "anneals by molecular dynamics, and relaxations with a learned potential, and not DFT (124 atoms): 102 s on one shared H100.", "relaxations with a learned potential, and not DFT (124 atoms): 2 s on one shared H100.", "rev-vdW-DF2 relaxation of a slab in our DFT code, 4 runs (124 atoms): 164 to 393 s each on 16 vCPUs (AMD EPYC).", "rev-vdW-DF2 single point on a slab in our DFT code, with a search for lower electronic states, 4 runs (124 to 135 atoms): 40 to 1,029 s each on 16 vCPUs (AMD EPYC, Intel Xeon).", "a search for a fragment's poses with the learned potential PET-MAD (107 atoms): 722 s on 16 vCPUs (AMD EPYC).", "a search for a step's saddles with the learned potential PET-MAD, 2 runs (107 to 135 atoms): 1,404 to 2,216 s each on 16 vCPUs (AMD EPYC, Intel Xeon).", "a search for a fragment's poses among spectators with the learned potential PET-MAD (135 atoms): 664 s on 16 vCPUs (Intel Xeon).", "rev-vdW-DF2 search for a saddle and its ends in our DFT code, with the learned potential PET-MAD choosing the steps (135 atoms): 2,528 s on 16 vCPUs (Intel Xeon).", "r²SCAN+rVV10 single point on a slab in our DFT code, with a search for lower electronic states, 2 runs (124 to 135 atoms): 326 to 481 s each on 16 vCPUs (Intel Xeon).", "optB88-vdW single point on a slab in our DFT code, with a search for lower electronic states, 2 runs (124 to 135 atoms): 51 to 66 s each on 16 vCPUs (AMD EPYC, Intel Xeon).", "RPBE single point on a slab in our DFT code, with a search for lower electronic states, 2 runs (124 to 135 atoms): 87 to 89 s each on 16 vCPUs (Intel Xeon).", "rev-vdW-DF2 force constants of an adsorbate by finite differences in our DFT code, 2 runs (135 atoms): 987 to 1,066 s each on 16 vCPUs (Intel Xeon)."]}